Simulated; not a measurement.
{"formula": "Li3MnCl6", "space_group": "P2_1/c", "property": "Bader charges", "method": {"name": "r²SCAN+U (U = 1.7 eV on Mn), with Bader's analysis of the density", "program": "our DFT code", "known_error": "In our tests on over 100 crystals, our DFT code's and VASP's mean charges of an element differed by 0.01 e in the median, and by about 0.3 e at most, in perchlorates, where our DFT code's match a calculation with all the electrons."}, "notes": ["Sites are numbered by element in the order of the structure's list, and are given only where an element's atoms differ by 0.05 e or more.", "A Bader charge is not an oxidation state: in a salt it's usually smaller, and in an alloy it also counts how the atoms share the space.", "Our own script averages the atoms' charges, and gives any maximum of the density on a bond between two like atoms of a non-metal or metalloid to those atoms.", "The remaining notes are on the crystal's structure and ground state.", "In our tests on five chlorides and bromides, the gap in r²SCAN with a U was up to 1.5 eV too narrow.", "r²SCAN+U can choose the wrong magnetic order, or give one to a crystal that really has none."], "caution": "The crystal's structure or ground state is in some doubt; see the notes after the results.", "structure": {"cell": {"a": 6.167, "b": 6.84, "c": 10.975, "beta": 118.84}, "sites": [["Li", "2a", 0, 0, 0], ["Li", "4e", 0.1444, 0.1134, 0.6768], ["Mn", "2d", 0.5, 0, 0.5], ["Cl", "4e", 0.1122, 0.0545, 0.2487], ["Cl", "4e", 0.2443, 0.6721, 0.064], ["Cl", "4e", 0.4002, 0.2169, 0.0731]], "relaxed_in": "r²SCAN+U (U = 1.7 eV on Mn)", "starting_structure": "a calculated one from the Alexandria database"}, "values": {"mean_charges_e": {"Li": 0.92, "Mn": 1.62, "Cl": -0.73}, "charges_of_unlike_sites_e": {"Cl1": -0.83, "Cl2": -0.7, "Cl3": -0.65}, "mean_basin_volumes_Å3": {"Li": 3.9, "Mn": 9.7, "Cl": 30.2}}, "ground_state": {"method": "r²SCAN+U", "program": "our DFT code", "energy_above_hull_meV_per_atom": 47, "magnetic_order": "antiferromagnetic", "kind_of_order_is_decided_in_this_method": false}, "notes_on_the_results": {"notes": ["The remaining notes are on the crystal's structure and ground state.", "The magnetic order is undecided, since the lowest states are too close to rank with confidence."]}, "run_times": {"this_property": ["Our DFT code, r²SCAN+U single point with Bader charges (20 atoms, 96 k-points, spin-polarised): 94 s on 16 vCPUs (Intel Xeon)."]}}